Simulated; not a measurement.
{"formula": "YSb", "space_group": "Fm-3m", "property": "pair of antisites", "of": {"defect": "Sb and Y on each other's sites", "charge": 0}, "method": {"name": "r²SCAN+rVV10 supercell, relaxed in a fixed cell", "program": "dft", "known_error": "It wasn't checked against measurement; in our tests larger cells changed it by up to 0.52 eV, and may change it by more where the two atoms aren't neighbours or leave their sites."}, "notes": ["Two nearby atoms of unlike elements, from among Sb and Y, were exchanged in a supercell of 54 atoms that repeats every 13.1 Å, and all atoms were relaxed in the fixed cell.", "The values leave out spin–orbit coupling."], "caution": "Some of these results are doubtful; see the notes after them.", "values": {"energy_to_exchange_two_nearby_atoms_eV": 7.33}, "structure": {"cell": {"a": 6.183}, "sites": [["Y", "4a", 0, 0, 0], ["Sb", "4b", 0.5, 0.5, 0.5]], "relaxed_in": "r²SCAN+rVV10", "starting_structure": "a measured one from the Crystallography Open Database"}, "ground_state": {"method": "r²SCAN+rVV10", "program": "dft", "energy_above_hull_meV_per_atom": 0, "magnetic_order": "none"}, "notes_on_the_results": {"notes": ["The pair is Sb–Y (3.09 Å), whose exchange takes 7.33 eV.", "The mean distance to the atoms that were nearest to each site goes from 3.09 to 3.58 Å with Y on Sb's site (5 Y and 1 Sb, which end at 2.79 to 4.23 Å) and from 3.09 to 3.06 Å with Sb on Y's site (1 Y and 5 Sb, which end at 2.60 to 3.24 Å). Those atoms are each site's nearest before the swap, and needn't be so afterwards. The distances that shorten by 0.4 Å or more, to under 3.6 Å, are 1 Sb–Sb from 3.09 to 2.60 Å and 4 Sb–Y from 4.37 to 3.36 Å. In all, 2 Sb and 1 Y move by 0.7 to 1.5 Å.", "The defect shifts the Fermi level of so small a cell, so the energy can lie 0.5 eV above a lone defect's.", "A learned potential (PET-OMat) gave DFT its first guess, and found no other low minimum by pushing the atoms around this pair, leaving aside any in which it goes back."]}, "run_times": {"this_property": ["The learned potential PET-OMat, relaxations of a supercell with an antisite pair (54 atoms, 1 defect position): 50 s on 16 vCPUs (AMD EPYC).", "r²SCAN+rVV10 relaxation in a fixed cell, 2 runs (54 atoms, 2×2×2 k-mesh): 24 s (6 steps) and 26 s (5 steps) on 16 vCPUs (AMD EPYC).", "r²SCAN+rVV10 single point, 2 runs (2 atoms): 4 s (6×6×6 k-mesh) and 7 s (15×15×15 k-mesh) on 4 vCPUs (AMD EPYC).", "r²SCAN+rVV10 single point (54 atoms, 5×5×5 k-mesh): 97 s on 16 vCPUs (AMD EPYC).", "Together these used 53 vCPU-minutes.", "Its runs, timed or not, include those on the perfect crystal."]}}